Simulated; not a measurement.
{"material": "amorphous SiO₂/largely crystalline HfO₂ with an oxide layer of 75% Y and 25% Sr", "family": "dipole layers between amorphous silica and largely crystalline hafnia", "design": {"dopant": "Sr", "codopant": "Y", "share": 75}, "added_cations_1e14_per_cm2": {"Sr": 1.81, "Y": 5.44}, "method": "Learned potentials made this structure. NEP89 quenched the two films, and PET-MAD relaxed them, and then, with every mass set to 25 u, melted the middle of the stack at 5000 K, held it at 3200 K for 4.5 ps, cooled it to 1400 K in 9 ps and then to 100 K, and relaxed it. r²SCAN at 500 eV (PAW, Γ point, dipole correction) then relaxed it for up to 12 steps, towards 0.12 eV/Å. Atoms tagged 0 stayed where the potentials put them, and those tagged 2 moved as one body. The undoped stacks' and crystalline oxides' values were calculated beforehand in the DFT code, with the same PAW files. A threshold shift is the vacuum step of a blank, which is the same stack with a layer of HfO₂, less this stack's.", "check_against_measurements": "This method missed its check: for six elements, differences between mean shifts were 0.32 V off, where 0.25 was allowed and predicting no change gives 0.44. That supports a large change's direction, and not its size. The other quantities are unchecked. Measured with Sr alone, in other stacks: the most negative of five caps of unknown dose (Kirsch et al., Applied Physics Letters, 2008), whose shifts were 0.25 to 0.6 V in size (Sivasubramani et al., VLSI Symposium 2007). Measured with Y alone, in other stacks: −0.14 V for 0.1 nm of its oxide, and −0.22 V for 0.7 nm (Zheng et al., IEEE Transactions on Electron Devices, 2022).", "limits": "There is no silicon channel, gate metal or fixed charge, and the layer was put at the interface by hand. The potentials have no explicit long-range electrostatics. PET-MAD's energies favour large dipoles more than r²SCAN's do, so it probably exaggerates differences between layers. The slab's free faces can set its gap. The melt's height is fixed by an assumed volume for each oxide, which the added thickness mostly repeats.", "note": "This is one small glass. Its step scatters from glass to glass by 0.6 to 1.2 V, depending on the layer, so only the mean of many is a prediction. A state's shares are as the DFT code divides it among the atoms, and another division would give other shares.", "zero_of_the_shifts": "The blank only adds HfO₂ to HfO₂, which should shift nothing, yet its vacuum step lies 0.26 ± 0.05 V from that of the stack with no layer, for an unknown cause. So the zero of these shifts is unsure by about that much, and those from the blank were mostly more negative than the measured ones.", "threshold_shift_of_all_cells_V": {"mean": -0.587, "standard_error": 0.08, "cells": 128, "mean_from_the_stack_with_no_layer": -0.322}, "r2SCAN": {"vacuum_step_hafnia_less_silica_eV": -0.258, "slab_gap_eV": 4.193, "highest_filled_state_shares": {"O": 0.96, "Si": 0.0, "Hf": 0.04, "Y": 0.0, "Sr": 0.0}, "lowest_empty_state_shares": {"O": 0.46, "Si": 0.01, "Hf": 0.51, "Y": 0.02, "Sr": 0.0}, "threshold_shift_V": -1.369, "largest_force_left_eV_per_angstrom": 0.09, "dopants": {"Sr": {"effective_coordination_number": 5.79, "oxygen_bond_angstrom": 2.634, "share_of_its_oxygens_on_Si": 0.77, "share_of_its_oxygens_on_Hf": 0.31}, "Y": {"effective_coordination_number": 5.67, "oxygen_bond_angstrom": 2.303, "share_of_its_oxygens_on_Si": 0.34, "share_of_its_oxygens_on_Hf": 0.75}}, "Si_O_Si_bridges": 41, "oxygens_on_one_Si": 14, "O_O_bonds": 0}, "structure_from_the_learned_potentials": {"cell_angstrom": [10.5, 10.5, 29.0], "elements": "O O O Si O Si Si Si O O O O O O Si O Si Si O O O O O O Si O Si O O Si Si Si O Si O O O Si Si O O O O O O O O Si O O O Si O Si O O O O O O Si O Si O Si O Si O Si O Si O O O O O O O Hf O O O O O O Hf Hf Hf O Hf O Hf O O Hf O O O O O O O O O O Hf O O Hf O O O O Hf O Hf Hf O O O O Hf O Hf O O Hf O O O Hf Hf O O Hf Hf Hf Hf O Hf Hf O O Hf O Y Y O O O O O O O Sr O Y O O Y Sr Y Y", "tags": "1010001111111110011110001100010101011111001110111010111000000010011100001121121121221222111112221212112112221122111122222121122111112122222122211111111111111111111", "positions_angstrom": [[5.077, 10.424, 12.405], [4.009, 0.845, 5.696], [10.12, 1.294, 13.121], [4.506, 9.771, 5.811], [3.148, 3.468, 6.163], [2.521, 4.906, 6.76], [3.351, 5.015, 9.734], [9.47, 2.92, 9.149], [6.91, 4.163, 12.162], [3.438, 8.84, 11.0], [0.974, 8.331, 10.228], [1.97, 5.355, 10.465], [6.794, 5.054, 9.641], [9.202, 8.56, 14.586], [6.986, 3.742, 10.622], [4.399, 2.02, 8.056], [7.486, 9.611, 6.002], [4.49, 2.216, 9.635], [2.711, 4.805, 13.096], [3.79, 0.959, 10.436], [7.685, 6.301, 14.089], [7.993, 0.663, 5.861], [10.472, 0.589, 6.246], [8.596, 8.468, 5.588], [5.11, 10.364, 14.062], [8.922, 8.396, 9.879], [9.773, 7.464, 6.144], [3.448, 8.718, 5.1], [9.188, 4.302, 8.273], [1.602, 5.43, 12.072], [3.411, 1.947, 6.759], [8.27, 8.123, 11.339], [0.634, 7.739, 5.254], [0.283, 1.443, 14.62], [2.069, 1.305, 7.417], [1.665, 9.547, 12.722], [1.585, 8.437, 15.308], [9.125, 7.071, 13.906], [4.525, 10.062, 10.941], [0.247, 4.596, 12.34], [2.666, 6.396, 6.052], [0.243, 10.16, 8.641], [8.082, 9.522, 12.096], [3.541, 3.44, 10.13], [1.735, 0.599, 14.788], [9.349, 5.873, 6.071], [5.66, 9.763, 9.808], [2.153, 9.535, 14.321], [1.766, 7.048, 12.348], [8.902, 1.745, 8.139], [5.971, 2.558, 10.134], [9.834, 4.478, 6.785], [4.539, 5.894, 10.491], [1.93, 8.431, 11.532], [0.413, 2.632, 9.688], [1.863, 9.152, 6.94], [10.144, 7.732, 7.721], [6.03, 9.548, 5.23], [9.42, 3.087, 5.98], [0.948, 4.583, 6.934], [9.185, 1.55, 6.539], [3.348, 5.159, 8.117], [6.019, 6.435, 9.964], [7.209, 9.273, 7.565], [2.166, 7.961, 5.826], [6.831, 7.278, 11.12], [10.326, 8.638, 9.089], [9.265, 7.21, 12.272], [1.078, 0.036, 7.301], [4.611, 9.432, 7.409], [5.838, 8.989, 8.363], [5.655, 7.423, 8.752], [7.393, 5.717, 19.274], [2.807, 7.982, 19.459], [1.629, 4.314, 23.848], [7.489, 1.675, 13.762], [8.335, 3.63, 15.176], [4.068, 0.805, 23.898], [9.235, 1.162, 17.683], [4.647, 1.81, 17.922], [1.664, 2.568, 21.891], [9.15, 2.905, 18.803], [1.628, 0.814, 23.844], [6.881, 7.809, 23.849], [0.087, 0.629, 20.27], [5.506, 4.308, 22.375], [0.257, 4.311, 22.372], [8.174, 6.057, 23.472], [1.405, 6.652, 17.562], [7.335, 3.845, 19.228], [4.413, 6.145, 18.322], [3.234, 7.818, 17.379], [2.506, 1.049, 19.62], [4.071, 4.307, 23.899], [5.505, 0.806, 22.376], [9.318, 0.81, 23.9], [10.133, 6.174, 14.846], [1.666, 9.559, 21.89], [7.352, 1.163, 16.832], [9.321, 4.309, 23.898], [8.053, 0.603, 19.275], [0.126, 8.21, 20.202], [9.637, 2.562, 22.082], [3.455, 6.247, 15.776], [2.6, 3.647, 19.235], [8.172, 9.557, 23.474], [9.642, 9.562, 22.085], [4.389, 2.557, 22.085], [6.46, 7.102, 18.168], [6.04, 6.364, 16.315], [6.916, 6.06, 21.889], [9.64, 6.06, 22.079], [6.676, 3.928, 17.335], [4.136, 2.356, 19.788], [2.332, 9.69, 17.603], [4.556, 4.852, 16.707], [8.171, 2.559, 23.475], [4.39, 9.556, 22.082], [6.917, 9.554, 21.891], [6.88, 4.311, 23.845], [1.63, 7.808, 23.842], [8.311, 10.337, 13.884], [1.666, 6.056, 21.886], [7.73, 5.414, 15.909], [2.988, 3.642, 16.331], [4.391, 6.057, 22.082], [0.254, 0.813, 22.375], [0.371, 4.401, 20.28], [0.72, 1.87, 17.687], [5.504, 3.844, 20.13], [1.645, 9.637, 19.559], [0.831, 2.566, 19.623], [9.322, 7.807, 23.895], [5.326, 0.81, 20.299], [0.257, 7.808, 22.37], [5.509, 7.806, 22.375], [2.921, 6.056, 23.471], [2.92, 2.559, 23.473], [4.07, 7.806, 23.899], [6.607, 2.416, 15.424], [2.922, 9.556, 23.473], [6.914, 2.558, 21.892], [6.877, 0.808, 23.845], [8.94, 9.466, 19.97], [7.314, 8.597, 19.21], [1.664, 4.954, 15.156], [1.978, 5.823, 19.609], [4.928, 1.252, 14.882], [9.936, 9.686, 18.125], [5.616, 4.152, 15.045], [8.479, 3.094, 10.476], [9.672, 0.683, 15.552], [5.1, 8.67, 17.643], [8.433, 6.848, 17.104], [1.584, 2.229, 11.541], [3.784, 9.447, 14.413], [10.331, 7.955, 16.65], [0.618, 2.987, 14.803], [6.513, 9.684, 14.473], [6.077, 0.028, 18.43], [5.231, 5.732, 13.318], [8.927, 3.419, 13.079], [2.727, 1.478, 16.891]]}, "structure_after_r2SCAN": {"cell_angstrom": [10.5, 10.5, 29.0], "elements": "O O O Si O Si Si Si O O O O O O Si O Si Si O O O O O O Si O Si O O Si Si Si O Si O O O Si Si O O O O O O O O Si O O O Si O Si O O O O O O Si O Si O Si O Si O Si O Si O O O O O O O Hf O O O O O O Hf Hf Hf O Hf O Hf O O Hf O O O O O O O O O O Hf O O Hf O O O O Hf O Hf Hf O O O O Hf O Hf O O Hf O O O Hf Hf O O Hf Hf Hf Hf O Hf Hf O O Hf O Y Y O O O O O O O Sr O Y O O Y Sr Y Y", "tags": "1010001111111110011110001100010101011111001110111010111000000010011100001121121121221222111112221212112112221122111122222121122111112122222122211111111111111111111", "positions_angstrom": [[4.884, 10.368, 12.338], [4.009, 0.845, 5.696], [9.898, 1.233, 12.842], [4.506, 9.771, 5.811], [3.148, 3.468, 6.163], [2.521, 4.906, 6.76], [3.283, 5.009, 9.722], [9.441, 2.924, 9.164], [6.793, 4.225, 12.058], [3.379, 8.78, 10.828], [0.912, 8.216, 10.12], [1.846, 5.375, 10.308], [6.643, 4.988, 9.51], [8.992, 8.59, 14.434], [6.87, 3.73, 10.552], [4.399, 2.02, 8.056], [7.486, 9.611, 6.002], [4.408, 2.202, 9.636], [2.493, 4.668, 12.865], [3.681, 0.927, 10.362], [7.437, 6.383, 13.901], [7.993, 0.663, 5.861], [10.472, 0.589, 6.246], [8.596, 8.468, 5.588], [4.882, 10.293, 13.98], [8.842, 8.473, 9.808], [9.773, 7.464, 6.144], [3.448, 8.718, 5.1], [9.188, 4.302, 8.273], [1.438, 5.437, 11.902], [3.411, 1.947, 6.759], [8.155, 8.146, 11.239], [0.634, 7.739, 5.254], [0.073, 1.424, 14.316], [2.069, 1.305, 7.417], [1.56, 9.543, 12.493], [1.334, 8.349, 14.999], [8.89, 7.107, 13.754], [4.425, 10.034, 10.847], [0.016, 4.754, 12.174], [2.666, 6.396, 6.052], [0.243, 10.16, 8.641], [7.844, 9.519, 11.984], [3.472, 3.438, 10.122], [1.519, 0.578, 14.505], [9.349, 5.873, 6.071], [5.632, 9.78, 9.784], [1.943, 9.5, 14.104], [1.777, 7.02, 12.244], [8.902, 1.745, 8.139], [5.89, 2.494, 10.147], [9.834, 4.478, 6.785], [4.457, 5.896, 10.481], [1.884, 8.382, 11.385], [0.356, 2.642, 9.767], [1.863, 9.152, 6.94], [10.144, 7.732, 7.721], [6.03, 9.548, 5.23], [9.42, 3.087, 5.98], [0.948, 4.583, 6.934], [9.185, 1.55, 6.539], [3.348, 5.159, 8.117], [5.947, 6.385, 9.929], [7.209, 9.273, 7.565], [2.166, 7.961, 5.826], [6.783, 7.222, 11.048], [10.267, 8.653, 9.061], [9.182, 7.27, 12.158], [1.078, 0.036, 7.301], [4.611, 9.432, 7.409], [5.838, 8.989, 8.363], [5.655, 7.423, 8.752], [7.152, 5.703, 18.826], [2.517, 8.08, 18.987], [1.383, 4.435, 23.375], [7.222, 1.673, 13.516], [8.094, 3.644, 14.92], [3.822, 0.926, 23.425], [9.013, 1.229, 17.321], [4.474, 1.991, 17.497], [1.418, 2.688, 21.419], [8.926, 2.986, 18.406], [1.382, 0.935, 23.372], [6.635, 7.929, 23.376], [-0.155, 0.766, 19.804], [5.26, 4.429, 21.902], [0.012, 4.431, 21.9], [7.928, 6.178, 23.0], [1.207, 6.575, 17.112], [7.094, 3.838, 18.893], [4.133, 6.221, 17.97], [2.998, 7.858, 16.919], [2.278, 1.133, 19.083], [3.825, 4.428, 23.426], [5.26, 0.927, 21.903], [9.073, 0.93, 23.428], [9.793, 6.148, 14.744], [1.42, 9.679, 21.418], [7.155, 1.112, 16.436], [9.076, 4.43, 23.426], [7.775, 0.7, 18.9], [-0.15, 8.312, 19.742], [9.391, 2.682, 21.61], [3.306, 6.232, 15.407], [2.385, 3.741, 18.802], [7.926, 9.677, 23.001], [9.396, 9.683, 21.612], [4.143, 2.677, 21.612], [6.19, 7.157, 17.81], [5.844, 6.252, 16.016], [6.67, 6.18, 21.417], [9.394, 6.18, 21.606], [6.462, 3.877, 16.983], [3.886, 2.45, 19.369], [2.044, 9.736, 17.139], [4.315, 4.783, 16.453], [7.925, 2.68, 23.003], [4.145, 9.676, 21.61], [6.671, 9.674, 21.419], [6.635, 4.432, 23.373], [1.384, 7.928, 23.369], [8.048, 10.362, 13.752], [1.421, 6.176, 21.414], [7.623, 5.449, 15.697], [2.677, 3.688, 16.034], [4.145, 6.177, 21.61], [0.009, 0.933, 21.902], [0.146, 4.523, 19.813], [0.48, 1.961, 17.241], [5.216, 3.966, 19.686], [1.366, 9.734, 19.091], [0.588, 2.692, 19.161], [9.076, 7.928, 23.422], [5.078, 0.899, 19.838], [0.012, 7.929, 21.898], [5.263, 7.927, 21.903], [2.676, 6.177, 22.998], [2.675, 2.679, 23.001], [3.825, 7.927, 23.426], [6.334, 2.464, 15.156], [2.676, 9.676, 23.0], [6.668, 2.678, 21.42], [6.632, 0.928, 23.373], [8.632, 9.561, 19.58], [7.007, 8.678, 18.839], [1.426, 5.042, 14.953], [1.819, 5.904, 19.183], [4.636, 1.184, 14.763], [9.681, 9.78, 17.758], [5.193, 4.049, 14.746], [8.372, 3.097, 10.418], [9.469, 0.704, 15.265], [4.846, 8.704, 17.199], [8.166, 7.007, 16.836], [1.589, 2.288, 11.64], [3.562, 9.355, 14.315], [10.097, 7.985, 16.43], [0.4, 2.984, 14.393], [6.286, 9.631, 14.389], [5.83, 0.083, 17.981], [4.96, 5.847, 13.256], [8.804, 3.4, 12.873], [2.537, 1.515, 16.534]]}, "run_times": ["melt and quench of 2 cells with the learned potential PET-MAD, 64 runs (163 atoms): 2,223 to 6,086 s each on 4 vCPUs (AMD EPYC, Intel Xeon).", "r²SCAN relaxation, 128 runs (163 atoms): 107 to 1,267 s each on 16 vCPUs (AMD EPYC, Intel Xeon).", "HSE06 single point, 4 runs (163 atoms): 440 to 743 s each on 16 vCPUs (AMD EPYC)."]}